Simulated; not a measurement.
{"formula": "MnCo3", "space_group": "Pmmn", "property": "magnetic ground state among collinear orders", "method": {"name": "r²SCAN", "program": "dft", "known_error": "On metals of V to Ni other than oxides and halides in our tests, it told rightly whether a magnet has a net moment or is an antiferromagnet in 82 of 96, made strong magnets' net moments 14% too large on average, and gave moments to 13 of 22 that have no magnetic order. Its competing phases and elements may have used any of our builds. Put on one zero, their energies agreed within 0.13 meV per atom in nine of ten, but about one magnetic run in fifty ended in another state."}, "notes": ["The moments are spins alone, and a site's is that within a sphere whose radius is about 0.4 of its atom's shortest bond.", "A label such as Co1 counts that element's sites, in the structure's order.", "Moments that are too large can reverse the polarisation's sign, as they do in iron.", "r²SCAN puts the magnetic metals Cr, Fe and Co too low in energy beside many of their compounds, so one that has been made can seem unstable, most of all where that element is among its competing phases.", "In our tests r²SCAN made most magnetic metals' net moments too large, a few by over half. A weak moment can be several times too large, and even a large one may not be real."], "caution": "Some of these results are doubtful; see the notes after them.", "values": {"magnetic_order": "ferromagnetic", "kind_of_order_is_decided_in_this_method": true, "net_moment_μB_per_formula_unit": 8.92, "magnetisation_T": 2.23, "site_moments_μB": {"Mn": 3.38, "Co1": 1.85, "Co2": 2.0}, "spin_polarisation_at_fermi_level_percent": -69, "list_of_orders": [{"order": "parallel spins", "energy_meV_per_magnetic_atom": 0}, {"order": "spins opposed in none of the Co1–Mn pairs at 2.42 Å, none of the Co2–Co2 pairs at 2.42 Å and all of the Co1–Mn pairs at 2.45 Å", "energy_meV_per_magnetic_atom": 79}, {"order": "Co opposed to Mn (spins opposed in all of the Co1–Mn pairs at 2.42 Å, none of the Co2–Co2 pairs at 2.42 Å and all of the Co1–Mn pairs at 2.45 Å)", "energy_meV_per_magnetic_atom": 108}]}, "measured": ["Measured on Co0.75Mn0.25 (alloy, Fm-3m): ordered moment 0.21 μB (for Mn, average moment).", "Measured on Co0.75Mn0.25 (alloy, Fm-3m): saturation moment per atom 0.5 μB (magnetisation)."], "structure": {"origin_choice": 2, "cell": {"a": 4.146, "b": 4.825, "c": 4.653}, "sites": [["Mn", "2a", 0.25, 0.25, 0.1247], ["Co", "2b", 0.25, 0.75, 0.1571], ["Co", "4e", 0.25, -0.011, 0.6332]], "relaxed_in": "r²SCAN", "starting_structure": "a calculated one from the Alexandria database"}, "ground_state": {"method": "r²SCAN", "program": "dft", "energy_above_hull_meV_per_atom": 181}, "notes_on_the_results": {"notes": ["By their coarse meshes of k-points, the list's energies can be several meV off.", "The polarisation is averaged over about 0.1 eV, and is negative since it favours the minority spin.", "Another structure of this formula, one from the Materials Project in space group Pm-3m, lies 39 meV per atom below the crystal.", "This is the lowest state found from 30 collinear starts. The list's distances and energies, per Mn or Co atom, are from rougher runs with fewer k-points, on the structure relaxed from parallel spins. With the two compared states relaxed and with the full k-points, the best other state, with Co opposed to Mn, lies 56 meV per Mn or Co atom higher. The list leaves out further states, from +124 up.", "The best other state, which lay at +108 meV per Mn or Co atom in the rougher runs, has relaxed into a structure that differs from the ground state's by a strain of up to 5.7% and shifts of up to 0.15 Å. A start with parallel spins that is relaxed from there reaches no clearly lower form."]}}